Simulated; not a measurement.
{"formula": "HfVIrAl", "space_group": "F-43m", "property": "refractive index and optical absorption", "method": {"name": "r²SCAN by independent particles, moved to HSE06's gap, without excitons, local fields, phonons or spin–orbit coupling", "program": "dft", "known_error": "We have no test on magnets, and in our tests on 54 other crystals with direct gaps over 1.2 eV, it missed the refractive index measured below the gap by 3% on average."}, "notes": ["In a magnet one shift for all transitions is crude, and those within an ion's own shell, which colour many such crystals, are missing.", "Spin–orbit coupling, which is left out, narrows the band gap by an estimated 0.05 eV, and may move the onsets by as much.", "HSE06 can open a false gap in a magnetic chalcogenide, pnictide or intermetallic compound of V, Cr, Fe, Co or Ni that is really a metal, or make a real gap far too wide: in one of our tests three times the measured one.", "The onsets share the error of HSE06's gap. In our tests on 44 magnetic insulators of 3d metals, HSE06 missed the measured gap, mostly an edge of absorption, by 0.7 eV on average, and was usually too wide.", "The remaining notes are on the crystal's structure and ground state.", "In an intermetallic compound, boride, carbide or silicide of a transition metal, the gap in r²SCAN can be too wide as well as too narrow.", "r²SCAN can choose the wrong magnetic order, or give one to a crystal that really has none."], "caution": "Some of these results are doubtful; see the notes after them.", "structure": {"cell": {"a": 6.33}, "sites": [["Hf", "4a", 0, 0, 0], ["V", "4c", 0.25, 0.25, 0.25], ["Ir", "4d", 0.75, 0.75, 0.75], ["Al", "4b", 0.5, 0.5, 0.5]], "relaxed_in": "r²SCAN", "starting_structure": "a calculated one from the Alexandria database"}, "values": {"refractive_index_at_long_wavelengths": 3.93, "electronic_permittivity": 15.5, "refractive_index_at_589_nm": 4.68, "abbe_number": null, "onset_of_direct_absorption_at_1_per_μm_eV": 1.91, "onset_above_band_gap_eV": 0.45, "onset_of_direct_absorption_at_10_per_μm_eV": 2.58, "direct_absorption_at_589_nm_per_μm": 3.3, "efficiency_of_an_ideal_solar_cell_0.5_μm_thick_by_direct_absorption_percent": 17.3}, "ground_state": {"method": "r²SCAN", "program": "dft", "energy_above_hull_meV_per_atom": 0, "magnetic_order": "ferromagnetic"}, "notes_on_the_results": {"notes": ["Every transition is moved up by 0.77 eV, which makes the least direct gap 1.89 eV, as in HSE06. The band gap in HSE06 is 1.46 eV, and without a phonon or the flip of a spin nothing is absorbed between the two.", "The transition across r²SCAN's least direct gap, at Γ, is allowed: its Kane energy 2|p|²/m is 2.15 eV, as a mean over polarisations. Several states lie at each end, and the Kane energy is summed over those at one end.", "Up to 9 eV, the mean ε₂, smoothed by 0.1 eV, has peaks of 33 at 3.2 eV and 21 at 5.0 eV.", "Light of 589 nm lies above the direct gap, so the index there is the real part of a complex one, which we haven't tested and which can change fast with the wavelength. The index rises by 0.8307 from 656 to 486 nm, for an Abbe number of 4.4, which doesn't count, since the crystal absorbs at or near those wavelengths.", "Sunlight (AM1.5G) offers 30.5 mA/cm² above the band gap of 1.46 eV, of which a film 500 nm thick on a mirror, with no reflection at its front, absorbs 16.4 by direct transitions. With only the radiative loss of a perfect absorber with that gap, a film's efficiency would be 17.3%."]}, "run_times": {"this_property": ["HSE06 single point with band energies (4 atoms, 5×5×5 k-mesh, bands at 5 k-points, spin-polarised): 16 s on 16 vCPUs (AMD EPYC).", "r²SCAN single point with independent-particle optics (4 atoms, 9×9×9 k-mesh, 60 bands, k·p interpolation between the k-points, spin-polarised): 35 s on 4 vCPUs (AMD EPYC).", "r²SCAN single point with independent-particle optics (4 atoms, 9×9×9 k-mesh, 1 k-point for the optics, 22 empty bands, spin-polarised): 22 s on 4 vCPUs (AMD EPYC).", "Together these used 8.1 vCPU-minutes."]}}